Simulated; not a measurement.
{"series": "A free film of a compound in the phase antipolar orthorhombic (Pbca) with (210) faces, 7 layers of cations thick, at its crystal's own lattice, bare", "what_changes": "the compound", "about": "These values are gathered from the members' own records, and the series may have further members that aren't given here. A pair of members is compared in the methods that have both. The methods disagree on it if two put it in opposite orders, each by more than any stated margin, and it's otherwise too close to tell if one is within that margin. Signs are counted likewise. A percentage is null where the mean size is within the margin. Agreement between methods doesn't show that they're right.", "quantities": [{"quantity": "the mean surface energy of its two faces, in J/m²", "methods_and_checks": ["Single points, in VASP unless another code is named, on r²SCAN+rVV10 structures that the learned potential PET-MAD searched, at 0 K with static nuclei. One-shot HSE06 is HSE06's energy and levels on r²SCAN+rVV10's orbitals, without self-consistency. r²SCAN+rVV10's bare surface energies, as means over Wulff shapes, against 17 measured on oxides, nearly all by calorimetry on powders: 28% off on average (our mark is 25%), and 7 are too large in size; the changes between them are 79% off (mark 50%), and 37 of 49 go the right way. This missed our marks. The measurements disagree too: monoclinic ZrO2 has 3.45 J/m² by its heat of solution (Radha et al., 2009), and 1.93 by that of adsorbing water (Drazin and Castro, 2015). r²SCAN+rVV10's shifts of the outer atoms, against 18 from diffraction on TiO2, Al2O3, MgO and ZnO: 64% off on average (our mark is 40%), and 12 are too large in size; 16 of 18 have the right sign. This missed our marks. A search with twice the effort, from another seed, found a lower form, by over 0.02 J/m², in 0 of 40 bare films that keep their phase. The largest gain was 0.00 J/m², or 0% of their mean surface energy. The records give the forms so found, but a film with no such start may have missed as much."], "members": [{"member": "HfO2", "note": "Its cut leaves two unlike faces.", "r²SCAN+rVV10": 2.159, "r²SCAN": 1.897, "PBEsol": 1.769, "LDA": 1.998, "one-shot HSE06": 1.744}, {"member": "ZrO2", "note": "Its cut leaves two unlike faces.", "r²SCAN+rVV10": 1.954, "r²SCAN": 1.712, "PBEsol": 1.606, "LDA": 1.837, "one-shot HSE06": 1.596}, {"member": "Hf0.5Zr0.5O2", "note": "Its cut leaves two unlike faces.", "r²SCAN+rVV10": 2.032, "r²SCAN": 1.781, "PBEsol": 1.67, "LDA": 1.897, "one-shot HSE06": 1.649}], "agreement": {"margin": 0.02, "all methods": {"on_each_member's_sign": {"agree": 3, "disagree": 0}, "on_each_pair's_order": {"agree": 3, "disagree": 0}}, "r²SCAN against r²SCAN+rVV10": {"on_each_member's_sign": {"agree": 3, "disagree": 0}, "on_each_pair's_order": {"agree": 3, "disagree": 0}, "mean_difference": -0.252, "mean_absolute_difference_as_percent_of_the_mean_size": 12.3, "mean_absolute_difference_in_changes_between_members_as_percent_of_their_mean_size": 9.8}, "PBEsol against r²SCAN+rVV10": {"on_each_member's_sign": {"agree": 3, "disagree": 0}, "on_each_pair's_order": {"agree": 3, "disagree": 0}, "mean_difference": -0.367, "mean_absolute_difference_as_percent_of_the_mean_size": 17.9, "mean_absolute_difference_in_changes_between_members_as_percent_of_their_mean_size": 20.5}, "LDA against r²SCAN+rVV10": {"on_each_member's_sign": {"agree": 3, "disagree": 0}, "on_each_pair's_order": {"agree": 3, "disagree": 0}, "mean_difference": -0.138, "mean_absolute_difference_as_percent_of_the_mean_size": 6.7, "mean_absolute_difference_in_changes_between_members_as_percent_of_their_mean_size": 21.5}, "one-shot HSE06 against r²SCAN+rVV10": {"on_each_member's_sign": {"agree": 3, "disagree": 0}, "on_each_pair's_order": {"agree": 3, "disagree": 0}, "mean_difference": -0.385, "mean_absolute_difference_as_percent_of_the_mean_size": 18.8, "mean_absolute_difference_in_changes_between_members_as_percent_of_their_mean_size": 27.8}}}, {"quantity": "the film's energy over the compound's usual crystal, in meV per cation", "methods_and_checks": ["Single points, in VASP unless another code is named, on r²SCAN+rVV10 structures that the learned potential PET-MAD searched, at 0 K with static nuclei. One-shot HSE06 is HSE06's energy and levels on r²SCAN+rVV10's orbitals, without self-consistency. r²SCAN+rVV10's bare surface energies, as means over Wulff shapes, against 17 measured on oxides, nearly all by calorimetry on powders: 28% off on average (our mark is 25%), and 7 are too large in size; the changes between them are 79% off (mark 50%), and 37 of 49 go the right way. This missed our marks. The measurements disagree too: monoclinic ZrO2 has 3.45 J/m² by its heat of solution (Radha et al., 2009), and 1.93 by that of adsorbing water (Drazin and Castro, 2015). r²SCAN+rVV10's shifts of the outer atoms, against 18 from diffraction on TiO2, Al2O3, MgO and ZnO: 64% off on average (our mark is 40%), and 12 are too large in size; 16 of 18 have the right sign. This missed our marks. A search with twice the effort, from another seed, found a lower form, by over 0.02 J/m², in 0 of 40 bare films that keep their phase. The largest gain was 0.00 J/m², or 0% of their mean surface energy. The records give the forms so found, but a film with no such start may have missed as much."], "members": [{"member": "HfO2", "note": "Its cut leaves two unlike faces.", "r²SCAN+rVV10": 724.4, "r²SCAN": 659.4, "PBEsol": 616.1, "LDA": 677.0, "one-shot HSE06": 622.7}, {"member": "ZrO2", "note": "Its cut leaves two unlike faces.", "r²SCAN+rVV10": 666.2, "r²SCAN": 605.1, "PBEsol": 571.4, "LDA": 633.0, "one-shot HSE06": 581.6}, {"member": "Hf0.5Zr0.5O2", "note": "Its cut leaves two unlike faces.", "r²SCAN+rVV10": 687.2, "r²SCAN": 624.0, "PBEsol": 587.7, "LDA": 648.1, "one-shot HSE06": 594.9}], "agreement": {"margin": 3.0, "all methods": {"on_each_member's_sign": {"agree": 3, "disagree": 0}, "on_each_pair's_order": {"agree": 3, "disagree": 0}}, "r²SCAN against r²SCAN+rVV10": {"on_each_member's_sign": {"agree": 3, "disagree": 0}, "on_each_pair's_order": {"agree": 3, "disagree": 0}, "mean_difference": -63.1, "mean_absolute_difference_as_percent_of_the_mean_size": 9.1, "mean_absolute_difference_in_changes_between_members_as_percent_of_their_mean_size": 6.7}, "PBEsol against r²SCAN+rVV10": {"on_each_member's_sign": {"agree": 3, "disagree": 0}, "on_each_pair's_order": {"agree": 3, "disagree": 0}, "mean_difference": -101.0, "mean_absolute_difference_as_percent_of_the_mean_size": 14.6, "mean_absolute_difference_in_changes_between_members_as_percent_of_their_mean_size": 23.2}, "LDA against r²SCAN+rVV10": {"on_each_member's_sign": {"agree": 3, "disagree": 0}, "on_each_pair's_order": {"agree": 3, "disagree": 0}, "mean_difference": -39.9, "mean_absolute_difference_as_percent_of_the_mean_size": 5.8, "mean_absolute_difference_in_changes_between_members_as_percent_of_their_mean_size": 24.4}, "one-shot HSE06 against r²SCAN+rVV10": {"on_each_member's_sign": {"agree": 3, "disagree": 0}, "on_each_pair's_order": {"agree": 3, "disagree": 0}, "mean_difference": -92.9, "mean_absolute_difference_as_percent_of_the_mean_size": 13.4, "mean_absolute_difference_in_changes_between_members_as_percent_of_their_mean_size": 29.4}}}, {"quantity": "the film's gap, in eV", "methods_and_checks": ["Single points, in VASP unless another code is named, on r²SCAN+rVV10 structures that the learned potential PET-MAD searched, at 0 K with static nuclei. One-shot HSE06 is HSE06's energy and levels on r²SCAN+rVV10's orbitals, without self-consistency. The crystals' ionisation energies in HSE06, one-shot or self-consistent, against 9 from photoemission on oxides and GaN: 7% off on average (our mark is 10%), and 3 are too large in size; the changes between them are 71% off (mark 50%), and 24 of 27 go the right way. This missed our marks. A search with twice the effort, from another seed, found a lower form, by over 0.02 J/m², in 0 of 40 bare films that keep their phase. The largest gain was 0.00 J/m², or 0% of their mean surface energy. The records give the forms so found, but a film with no such start may have missed as much. One-shot gaps are wider than self-consistent ones by 10% in TiO2, 32% in CeO2, and within 5% of them in our other compounds that had both."], "members": [{"member": "HfO2", "note": "Its cut leaves two unlike faces.", "r²SCAN+rVV10": 3.8, "one-shot HSE06": 4.8}, {"member": "ZrO2", "note": "Its cut leaves two unlike faces.", "r²SCAN+rVV10": 3.57, "one-shot HSE06": 4.79}, {"member": "Hf0.5Zr0.5O2", "note": "Its cut leaves two unlike faces.", "r²SCAN+rVV10": 3.55, "one-shot HSE06": 4.8}], "agreement": {"margin": 0.05, "one-shot HSE06 against r²SCAN+rVV10": {"on_each_member's_sign": {"agree": 3, "disagree": 0}, "on_each_pair's_order": {"agree": 0, "disagree": 0, "too_close_to_tell": 3}, "mean_difference": 1.16, "mean_absolute_difference_as_percent_of_the_mean_size": 31.8, "mean_absolute_difference_in_changes_between_members_as_percent_of_their_mean_size": 100.0}}}, {"quantity": "the crystal's ionisation energy through the film's faces, as their mean, in eV", "methods_and_checks": ["Single points, in VASP unless another code is named, on r²SCAN+rVV10 structures that the learned potential PET-MAD searched, at 0 K with static nuclei. One-shot HSE06 is HSE06's energy and levels on r²SCAN+rVV10's orbitals, without self-consistency. The crystals' ionisation energies in HSE06, one-shot or self-consistent, against 9 from photoemission on oxides and GaN: 7% off on average (our mark is 10%), and 3 are too large in size; the changes between them are 71% off (mark 50%), and 24 of 27 go the right way. This missed our marks. A search with twice the effort, from another seed, found a lower form, by over 0.02 J/m², in 0 of 40 bare films that keep their phase. The largest gain was 0.00 J/m², or 0% of their mean surface energy. The records give the forms so found, but a film with no such start may have missed as much. One-shot gaps are wider than self-consistent ones by 10% in TiO2, 32% in CeO2, and within 5% of them in our other compounds that had both."], "members": [{"member": "HfO2", "note": "Its cut leaves two unlike faces.", "r²SCAN+rVV10": 6.45, "one-shot HSE06": 7.21}, {"member": "ZrO2", "note": "Its cut leaves two unlike faces.", "r²SCAN+rVV10": 6.31, "one-shot HSE06": 7.06}, {"member": "Hf0.5Zr0.5O2", "note": "Its cut leaves two unlike faces.", "r²SCAN+rVV10": 6.39, "one-shot HSE06": 7.15}], "agreement": {"margin": 0.05, "one-shot HSE06 against r²SCAN+rVV10": {"on_each_member's_sign": {"agree": 3, "disagree": 0}, "on_each_pair's_order": {"agree": 3, "disagree": 0}, "mean_difference": 0.757, "mean_absolute_difference_as_percent_of_the_mean_size": 11.9, "mean_absolute_difference_in_changes_between_members_as_percent_of_their_mean_size": 7.1}}}, {"quantity": "the mean surface stress, in N/m", "methods_and_checks": ["Single points, in VASP unless another code is named, on r²SCAN+rVV10 structures that the learned potential PET-MAD searched, at 0 K with static nuclei. One-shot HSE06 is HSE06's energy and levels on r²SCAN+rVV10's orbitals, without self-consistency. It hasn't been checked against measurements. A search with twice the effort, from another seed, found a lower form, by over 0.02 J/m², in 0 of 40 bare films that keep their phase. The largest gain was 0.00 J/m², or 0% of their mean surface energy. The records give the forms so found, but a film with no such start may have missed as much."], "members": [{"member": "HfO2", "note": "Its cut leaves two unlike faces.", "r²SCAN+rVV10": 0.99}, {"member": "ZrO2", "note": "Its cut leaves two unlike faces.", "r²SCAN+rVV10": 0.9}, {"member": "Hf0.5Zr0.5O2", "note": "Its cut leaves two unlike faces.", "r²SCAN+rVV10": 0.81}]}]}